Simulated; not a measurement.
{"formula": "Hf3Re2Tl", "space_group": "P4/mmm", "property": "orbital make-up of the electronic states", "method": {"name": "r²SCAN, with Löwdin's projections of the states", "program": "our DFT code", "known_error": "In our tests on 61 crystals, our DFT code and VASP agreed within 0.05 eV on a centre and 1 point on a share nine times in ten, but another choice of orbitals often changes a share by 10 to 60% of itself, and typically moves a centre by 0.1 eV, or by 0.3 for an early metal's d and 0.7 for a metal's p."}, "notes": ["Our DFT code projects the states on free atoms' orbitals, made orthogonal by Löwdin's method, and our own script averages over energy, so counts and shares are approximate.", "A shell's centre is the mean energy of the middle 80% of its filled states, over all its element's atoms, and its marks are the means around their 10% and 90% points. Its count includes its share of the bonds, so a formally empty shell has one too.", "Energies are from the Fermi level, and states are counted down to −12 eV, or −17 for Hf 5d, Tl 6s and Tl 6p. A shell may have gaps between its marks, so its centre is a mean and needn't be a level. Weight in a distant band can pull a mark far out, and the centre too.", "Densities of states are of both spins, and are converged to about 5%, except beside narrow peaks and in dips. Those at the Fermi level are averaged over about 0.1 eV, so beside a steep edge they take in its tail.", "The rest of the states lies in shells that aren't named, such as most elements' outer s, or in no orbital, as between the atoms. Most metals' empty p shells aren't projected on, so their neighbours' counts and shares take in part of that weight.", "These states are calculated without spin–orbit coupling, which would split Hf 5d, Re 5d and Tl 6p."], "values": {"filled_shells": {"Hf 5d": {"electrons_per_atom": 3.0, "centre_eV": -2.41, "lower_mark_eV": -4.9, "upper_mark_eV": -0.7}, "Re 5d": {"electrons_per_atom": 6.1, "centre_eV": -2.09, "lower_mark_eV": -3.8, "upper_mark_eV": -0.8}, "Tl 6s": {"electrons_per_atom": 1.2, "centre_eV": -7.6, "lower_mark_eV": -9.8, "upper_mark_eV": -3.8}, "Tl 6p": {"electrons_per_atom": 2.4, "centre_eV": -3.01, "lower_mark_eV": -7.5, "upper_mark_eV": -0.8}}, "states_at_the_fermi_level_per_eV_per_atom": 0.41, "mean_states_per_eV_per_atom_in_ranges_from_the_fermi_level": {"−1.5 to 0 eV": 0.88, "−0.3 to 0 eV": 0.39, "0 to 0.3 eV": 0.46, "0 to 1.5 eV": 0.41}, "shares_at_the_fermi_level_percent": {"Hf 5d": 52, "Re 5d": 25, "Tl 6p": 10, "the rest": 13}, "states_at_the_fermi_level_per_eV_per_atom_of_its_element": {"Hf 5d": 0.43, "Re 5d": 0.3, "Tl 6s": 0.011, "Tl 6p": 0.25}}, "structure": {"cell": {"a": 3.351, "c": 10.196}, "sites": [["Hf", "1a", 0, 0, 0], ["Hf", "2g", 0, 0, 0.3054], ["Re", "2h", 0.5, 0.5, 0.1637], ["Tl", "1d", 0.5, 0.5, 0.5]], "relaxed_in": "r²SCAN", "starting_structure": "a calculated one from the Alexandria database"}, "ground_state": {"method": "r²SCAN", "program": "our DFT code", "energy_above_hull_meV_per_atom": 0, "magnetic_order": "none"}, "notes_on_the_results": {"notes": ["Within 1.5 eV of the Fermi level the density of states, per eV and atom and averaged over about 0.1 eV, is highest (1.38) at −1.45 eV. It stays above half of that from −2.38 to −0.53 eV, which reaches beyond those 1.5 eV. Within 1.5 eV of the Fermi level it is lowest (0.12) at +0.50 eV."]}, "run_times": {"this_property": ["Our DFT code, r²SCAN single point with density of states (6 atoms, 484 k-points, 2,800-point k-mesh for the density of states): 25 s on 4 vCPUs (AMD EPYC)."]}}